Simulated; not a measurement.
{"formula": "CsRb(BH4)2", "space_group": "R-3m", "property": "band gap", "method": {"name": "HSE06, without phonons or spin–orbit coupling, but for the values that name the coupling", "program": "dft"}, "notes": ["Coordinates of k are in the reciprocal axes of the conventional cell."], "values": {"band_gap_eV": 6.88, "gap_type": "indirect", "valence_top_at": "Γ", "conduction_bottom_at": "zone-boundary point k = (0, 0.5, 1)", "least_direct_gap_eV": 7.01, "least_direct_gap_at": "zone-boundary point k = (0, 0.5, 1)", "band_gap_with_spin_orbit_eV": 6.87}, "structure": {"cell": {"a": 5.059, "c": 24.567}, "sites": [["Cs", "3a", 0, 0, 0], ["Rb", "3b", 0, 0, 0.5], ["B", "6c", 0, 0, 0.2454], ["H", "6c", 0, 0, 0.2954], ["H", "18h", 0.132, 0.868, 0.771]], "relaxed_in": "r²SCAN", "starting_structure": "a calculated one, made by putting other elements into a structure from the Materials Project or the Crystallography Open Database and relaxing it with the learned potential PET-OMat"}, "ground_state": {"method": "r²SCAN", "program": "dft", "energy_above_hull_meV_per_atom": 2, "band_gap_eV": 6.05, "magnetic_order": "none"}, "notes_on_the_results": {"notes": ["The gap with spin–orbit coupling is HSE06's, less the 0.01 eV that the coupling takes from the gap in r²SCAN on this structure."], "on_the_method": {"known_error": "In our tests on 19 crystals other than halides to which it gave over 6 eV, HSE06 missed the measured gap, mostly an edge of absorption, by 0.65 eV on average, and was usually too narrow."}}, "run_times": {"this_property": ["HSE06 single point (12 atoms, 32 k-points): 8 s on 16 vCPUs (AMD EPYC).", "r²SCAN+SOC single point with band energies (12 atoms, 49 k-points, with a search for the band edges over many further k-points): 3 s on 16 vCPUs (AMD EPYC).", "Together these used 2.9 vCPU-minutes.", "Of these, the runs added for a study of the band edges with spin–orbit coupling (methods run: r²SCAN+SOC) used 48 vCPU-seconds.", "A calculation may also rest on runs that weren't added for it."]}}